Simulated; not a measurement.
{"formula": "BaAg2AlF8", "space_group": "P-1", "property": "band gap and magnetic moments under pressure", "method": {"name": "r²SCAN, from cells of slightly less and more volume with the shape and atoms relaxed, at 0 K", "program": "dft", "known_error": "In our tests of r²SCAN on nine mostly stiff crystals without moments, the gap's dE/d ln V was on average 1.0 eV from the measured one and its dE/dP 7 meV per GPa, though a soft crystal's error per GPa can be many times that, and those tests say nothing of a magnet's slopes."}, "notes": ["The remaining notes are on the crystal's structure and ground state.", "r²SCAN can choose the wrong magnetic order, or give one to a crystal that really has none."], "caution": "Some of these results are doubtful; see the notes after them.", "structure": {"cell": {"a": 5.182, "b": 4.951, "c": 6.883, "alpha": 67.01, "beta": 85.43, "gamma": 82.66}, "sites": [["Ag", "2i", 0.4694, 0.4075, 0.2859], ["Ba", "1a", 0, 0, 0], ["Al", "1b", 0, 0, 0.5], ["F", "2i", 0.0137, 0.6785, 0.7491], ["F", "2i", 0.2252, 0.7964, 0.3793], ["F", "2i", 0.2648, 0.1222, 0.5876], ["F", "2i", 0.4591, 0.2509, 1.0147]], "relaxed_in": "r²SCAN", "starting_structure": "a calculated one from the Alexandria database"}, "values": {"gap_slope_with_pressure_meV_per_GPa": 18.8, "gap_slope_with_log_volume_eV": -0.77, "least_direct_gap_slope_with_log_volume_eV": -0.84, "log_moment_slope_with_log_volume": 0.0, "hydrostatic_bulk_modulus_GPa": 40.9}, "ground_state": {"method": "r²SCAN", "program": "dft", "energy_above_hull_meV_per_atom": 70, "band_gap_eV": 0.3, "magnetic_order": "ferromagnetic", "kind_of_order_is_decided_in_this_method": false}, "notes_on_the_results": {"notes": ["With 1% less and more volume (steps of 0.01 in ln V), and the shape and atoms relaxed, in the same magnetic order, the pressure changes by +0.43 and −0.39 GPa, which is a bulk modulus of 40.9 GPa. Each 1% of volume changes a by −0.02%, b by 0.89% and c by 0.12%, and the angles too.", "The r²SCAN gap changes by +9 meV when squeezed and by −6 meV when stretched, so dE/d ln V is −0.77 eV and dE/dP is 18.8 meV per GPa.", "The least direct gap changes by +9 meV when squeezed and by −8 meV when stretched, so its dE/d ln V is −0.84 eV and its dE/dP is 20.5 meV per GPa.", "The integral of the spin density's size, which is 0.09 μB per atom, changes by 0.00% when squeezed and by 0.00% when stretched, so d ln m/d ln V is 0.00. The net moment doesn't change.", "A slope of under 1 eV in the volume is within the method's error, so even its sign is unsure.", "The remaining notes are on the crystal's structure and ground state.", "The crystal's relaxation moved far from the starting structure.", "The magnetic order is undecided, since the lowest states are too close to rank with confidence.", "In r²SCAN, a gap as narrow as this crystal's is often half the real one, or less."]}, "run_times": {"this_property": ["r²SCAN relaxation in a fixed cell, 9 runs (12 atoms, 280 k-points, spin-polarised): from 12 s (2 steps) to 70 s (6 steps) on 16 vCPUs, summing to 4.9 min.", "r²SCAN single point with band energies, 3 runs (12 atoms, 280 k-points, bands at 111 k-points, spin-polarised): 14 to 28 s each on 16 vCPUs, summing to 70 s.", "Together these used 97 vCPU-minutes."]}}